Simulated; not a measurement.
{"formula": "Co2RhIr", "space_group": "P4mm", "property": "electric field gradients and quadrupole couplings", "method": {"name": "r²SCAN", "program": "dft", "known_error": "These runs use the DFT code's usual PAW data, as the ground state did."}, "notes": ["The gradients are for atoms at rest. Vzz is the tensor's principal value of largest size. A coupling is the size of eQVzz/h, for the isotope's tabulated quadrupole moment Q (Stone, IAEA, INDC(NDS)-0833, 2021). A site's number counts its element's sites in the structure's order.", "Spin–orbit coupling is left out, which can move the gradients at and beside Ir. In our tests it moved some heavy elements' by next to nothing, and Bi's in Bi₂Se₃ by over half.", "The gradients are those of the magnetic state, whose order, uneven filling of the orbitals or slight distortion can give a site a gradient or an asymmetry that the structure's symmetry forbids. Where it makes a site's atoms differ, the largest is given. An NQR line leaves out the hyperfine field of that order, which would split it.", "The remaining notes are on the crystal's structure and ground state.", "r²SCAN puts the magnetic metals Cr, Fe and Co too low in energy beside many of their compounds, so one that has been made can seem unstable, most of all where that element is among its competing phases.", "r²SCAN can give a metal moments that are too large, or that the real one lacks, and can choose the wrong order."], "caution": "Some of these results are doubtful; see the notes after them.", "structure": {"cell": {"a": 2.7, "c": 6.9}, "sites": [["Co", "1a", 0, 0, 0], ["Co", "1b", 0.5, 0.5, 0.2138], ["Rh", "1a", 0, 0, 0.4684], ["Ir", "1b", 0.5, 0.5, 0.7446]], "relaxed_in": "r²SCAN", "starting_structure": "a calculated one from the Alexandria database"}, "values": {"sites": {"Co1": {"Vzz_1e21_V_per_m2": 0.81, "asymmetry": 0.0, "isotope": "59Co", "quadrupole_coupling_size_MHz": 8.24, "highest_NQR_line_MHz": 1.77}, "Co2": {"Vzz_1e21_V_per_m2": 2.83, "asymmetry": 0.0, "isotope": "59Co", "quadrupole_coupling_size_MHz": 28.8, "highest_NQR_line_MHz": 6.17}, "Rh": {"Vzz_1e21_V_per_m2": 0.08, "asymmetry": 0.0}, "Ir": {"Vzz_1e21_V_per_m2": 4.58, "asymmetry": 0.0, "Vzz_axis": "along c", "isotope": "191Ir", "quadrupole_coupling_size_MHz": 90.3, "highest_NQR_line_MHz": 45.2}}}, "ground_state": {"method": "r²SCAN", "program": "dft", "energy_above_hull_meV_per_atom": 66, "magnetic_order": "antiferromagnetic"}, "notes_on_the_results": {"notes": ["By Löwdin's projections in the DFT code, Ir's d orbitals hold 7.94 electrons, and dxy + dx²−y² − (dxz + dyz)/2 − dz² is −0.05, with z along the axis of Vzz. These counts move charge from anions to cations, so they compare only between sites with like neighbours, and to about 0.03 electron. A positive imbalance makes Vzz more positive, but uneven p orbitals, which aren't counted, often outweigh it.", "The gradient at Ir is less sure than the known error says.", "At Co1, Co2 and Rh, a coarser mesh of k-points may change the gradient by up to a quarter, or by 0.04 × 10²¹ V/m² where it is small.", "The remaining notes are on the crystal's structure and ground state.", "Another structure of this formula, one built by analogy with a form of Mn₂RhIr, in space group Fm-3m, lies 11 meV per atom below the crystal."]}, "run_times": {"this_property": ["r²SCAN single point with electric field gradients (8 atoms, 3,872 k-points, spin-polarised): 54 s on 16 vCPUs (Intel Xeon).", "r²SCAN single point with electric field gradients on a coarser k-mesh as a check (8 atoms, 1,944 k-points, spin-polarised): 82 s on 4 vCPUs (Intel Xeon).", "r²SCAN single point (8 atoms, 2,028 k-points, spin-polarised): 1.7 min on 16 vCPUs (Intel Xeon).", "Together these used 47 vCPU-minutes."]}}